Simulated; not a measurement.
{"formula": "BaSi2O5", "space_group": "Pnma", "property": "point defect", "of": {"defect": "F on O's site", "site": ["O", "8d", 0.0865, 0.0374, 0.7618]}, "method": {"name": "r²SCAN supercell at one k-point, searched from several starting structures in PBEsol, corrected for its size, and set against HSE06's band edges", "program": "VASP 6.6.1, with our DFT code for the band edges and the permittivity, and pydefect 0.10.1 for the correction", "known_error": "Twenty donors' levels were 0.15 eV from measured ones on average, but the seven deeper than 0.1 eV were 0.4 off and the worst 1.4; formation energies were 0.5 eV off for Schottky and Frenkel pairs, nearly all in halides, and a like calculation of neutral oxygen vacancies was 0.8 eV off."}, "notes": ["The remaining notes are on the crystal's structure and ground state.", "The gap in r²SCAN is typically 20 to 30% too narrow, by our tests."], "caution": "Some of these results are doubtful; see the notes after them.", "structure": {"cell": {"a": 13.56, "b": 7.699, "c": 4.632}, "sites": [["Ba", "4c", 0.0437, 0.25, 0.2155], ["Si", "8d", 0.1834, 0.5481, 0.6378], ["O", "4c", 0.3383, 0.25, 0.0446], ["O", "8d", 0.0865, 0.0374, 0.7618], ["O", "8d", 0.219, 0.0541, 0.3458]], "relaxed_in": "r²SCAN", "starting_structure": "a measured one from the Crystallography Open Database"}, "values": {"host_band_gap_eV": 6.6, "stable_charges": [1, -1], "transition_levels": [{"charges": "+1/-1", "above_valence_band_eV": 5.04, "below_conduction_band_eV": 1.56}], "formation_energy_with_fermi_level_at_valence_band_top_eV": {"+1": -3.38, "0": 2.25, "-1": 6.71}, "formation_energy_with_fermi_level_in_mid_gap_eV": -0.08, "growth_for_these_energies": {"favours_the_defect": "most", "chemical_potentials_from_elements_at_0_K_eV": {"F": -4.9, "O": -4.53}, "in_equilibrium_with": ["elemental Si", "solid SiO₂ from the Materials Project", "solid BaF₂ from the Materials Project"]}}, "ground_state": {"method": "r²SCAN", "program": "our DFT code", "energy_above_hull_meV_per_atom": 0, "magnetic_order": "none"}, "notes_on_the_results": {"notes": ["Charges from +1 to −1 were calculated, in a supercell of 128 atoms whose images lie 12.0 Å apart. There, at one mean-value k-point, away from Γ, VASP relaxed eleven defect structures with PBEsol, and then, with r²SCAN, the best at each charge that the defect held. A relaxation stops, often at its first step in the second functional, once it is predicted to gain under 4 meV more in the first or 8 meV in the second, and that gain is counted. One that runs out of steps may have up to 50 meV left. The size correction (after Kumagai and Oba) uses a static permittivity of 6.4 to 8.4 by axis. Of three sites it is on the one that is lowest at a charge of +1, by 1.63 and 1.68 eV in PBEsol. Its other charges were started only there, and on another site its levels may differ.", "Aligned by the mean electrostatic potential, HSE06's valence-band top lies 0.82 eV below r²SCAN's, and its conduction-band bottom 0.31 eV above r²SCAN's, whose gap is 5.47 eV with the supercell's settings. Unless it is said below, a deep level stays put while those edges move, so its depth changes by that edge's shift.", "The level (+1/−1) takes more than one electron at once (negative U), and there the charge 0 lies 0.59 eV higher.", "At a charge of +1, it has 1 Si at 1.62 Å, where O had 1 Si at 1.58 Å. At a charge of −1, it has 3 Ba at 2.55 to 2.72 Å, 4 O at 2.59 to 2.90 Å and 1 Si at 2.77 Å, where O had 1 Si at 1.58 Å and 2 Ba at 2.73 to 2.83 Å (of which 1 Si is now 3.20 Å away), and lies 1.7 Å off the site.", "F₂ and O₂ are taken as no richer than at 1000 K and 1 bar, and all else is at 0 K. With the Fermi level less than 3.38 eV above the valence-band top its energy is below zero, so it would form until it had pushed the Fermi level back.", "Only the nearest neighbours are listed, so longer bonds may be left out. HSE06 often makes so wide a gap too narrow, by a few tenths of an eV or, in the widest, by over 2 eV, so levels may lie further from one edge or both than is given, and one just inside the true gap may be missed. The edges' error also passes into the formation energies of charged states, and of those with a shallow or localised carrier."]}, "run_times": {"this_property": ["Our DFT code, r²SCAN single point (32 atoms, 24 k-points): 16 s on 4 vCPUs (AMD EPYC).", "Our DFT code, HSE06 single point with band energies (32 atoms, 18 k-points, bands at 1 k-point): 2.4 min on 16 vCPUs (AMD EPYC).", "Our DFT code, r²SCAN single point with band energies (32 atoms, 48 k-points, bands at 4 k-points): 11 s on 16 vCPUs (AMD EPYC).", "Our DFT code, r²SCAN DFPT Γ-point phonons, permittivity and Born charges with their ground state (32 atoms, 24 k-points, further k-points of its own for the field's response): 73 s on 16 vCPUs (AMD EPYC).", "pydefect, finite-size charge corrections, 10 runs: 2 to 5 s each on 4 vCPUs, summing to 34 s.", "Its runs, timed or not, include those on the perfect crystal, and any on an element, but not those behind its hull of competing phases."]}}